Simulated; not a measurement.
{"material": "amorphous B₅₈H₂₂Si₂₀ at 1.544 g/cm³", "family": "covalent amorphous films", "design": {"base": "B", "second": "Si", "second_percent": 20, "third": "H", "third_percent": 22, "fourth": null, "fourth_percent": 0, "packing": 70}, "nominal_atomic_percent": {"B": 58.0, "H": 22.0, "Si": 20.0}, "method": "Learned potentials (NEPs) cooled 6 melts of about 118 atoms (starting temperature 2000 to 2200 K) at 4.3 to 79 K/ps, at the design's density. Of several coolings of each, the amorphous one of lowest energy was annealed by the learned potential PET-MAD. The amorphous ones were 6 from NEP89. r²SCAN+rVV10 then relaxed each glass's atoms at 0 K. Springs hindered gas molecules from forming while it was hot, and where there is Si they also hinder any O from bonding to C or H. The density is an input. So fast a quench leaves far more dangling bonds than a real film has, and the composition may really crystallise or unmix. VASP then calculated the cells in r²SCAN+rVV10 at one k-point, without spin. A cell counts as relaxed if no force is over 0.15 eV/Å. A learned potential proposes how the ions follow a strain or a field, and directions in which it slides are pinned. That can leave one cell's modulus a fifth too high. The moduli are Voigt's averages, an upper bound. Neighbours are counted within 0.4 Å of the sum of their covalent radii but not across four-membered rings, and their means are over the atoms other than hydrogen. The mean bond length averages each kind of bond's median, and leaves out bonds to hydrogen. The formation energy is from the elements' crystals and molecules, whose runs had their own cutoff and k-meshes, with no correction. The electrons' responses are plain r²SCAN's. The spectrum is of independent electrons on a finer mesh, with the empty bands raised by HSE06's shift. The index is at 633 nm, from ε∞ in a finite field, with that spectrum's dispersion. A defect's absorption can pull a cell's index below √ε∞.", "check_against_measurements": {"summary": "Against measurements on deposited films, at their measured densities, this method's mean error, and its root-mean-square error in a change, were: Young's modulus 15% high and 31% (9 cases, and 4 with no value); index 31% high and 76% (10 cases, and 7 with no value); dielectric constant κ 4% low and 23% (13 cases, and 1 with no value). Over amorphous materials of all sorts, they were 1% high and 2% for 50 bond lengths, and 1% high and 13% for 53 coordination numbers. The index did no better than predicting no change. No formation energy or thermal conductivity was compared.", "properties": {"Young's modulus": {"bar": "missed, with an error in a change of 31%, against a bar of 22% and 143% for predicting no change", "least_change_taken_as_resolved": "37%"}, "dielectric constant κ": {"bar": "missed, with an error in a change of 23%, against a bar of 15% and 40% for predicting no change", "least_change_taken_as_resolved": "27%"}, "mean bond length": {"bar": "missed, with an error in a change of 2.7% among films, against a bar of 2% and 22% for predicting no change", "least_change_taken_as_resolved": "4%"}, "mean coordination number": {"bar": "missed, with an error in a change of 13% (15% among films), against a bar of 10% and 69% for predicting no change", "least_change_taken_as_resolved": "17%"}}, "failed": {"refractive index": "an error in a change of 76%, against a bar of 3.5% and 18% for predicting no change"}}, "caution": "Some of these results are doubtful; see the notes after them.", "density_g_per_cm3": {"mean": 1.544, "standard_error": 0.0, "cells": 3}, "mean_coordination": {"mean": 5.429, "standard_error": 0.04, "cells": 3}, "mean_bond_length_angstrom": {"mean": 1.9, "standard_error": 0.004, "cells": 3}, "formation_energy_ev_per_atom": {"mean": 0.171, "standard_error": 0.018, "cells": 3}, "pressure_gpa": {"mean": -1.595, "standard_error": 0.088, "cells": 3}, "neighbours": {"B": {"B": {"number": 4.808, "median_distance_angstrom": 1.788}, "H": {"number": 0.38, "median_distance_angstrom": 1.194}, "Si": {"number": 0.731, "median_distance_angstrom": 2.049}}, "H": {"B": {"number": 1.013, "median_distance_angstrom": 1.194}, "Si": {"number": 0.064, "median_distance_angstrom": 1.488}}, "Si": {"B": {"number": 2.111, "median_distance_angstrom": 2.049}, "H": {"number": 0.069, "median_distance_angstrom": 1.488}, "Si": {"number": 1.833, "median_distance_angstrom": 2.403}}}, "notes_on_the_results": {"remarks": ["At this density 2 of the 6 melts ended with a large hole, or with no network that runs through the cell in all three directions, and are left out.", "Cell 2 gave no elastic constants. They came out unstable, which this method's noise can cause.", "Cell 2 gave no response to a field. Its ε∞ was very uneven or far too large, as a level in the gap can make it, and is left out.", "Cell 4 gave no relaxation. The relaxation stalled.", "The cells that count have small voids, as 4% of their volume lies over 2.5 Å from any atom.", "HSE06's highest filled and lowest empty levels at Γ, which may be a defect's, lie 0.67, 0.88 eV apart in the cells. It puts the six levels on each side of the gap 0.47 eV further apart, on average, than r²SCAN does."]}, "run_times": ["melt and quenches on learned NEPs in LAMMPS, and an anneal on PET-MAD-S 1.6, 6 runs (117 to 120 atoms): 5,787 to 5,984 s each on 4 vCPUs (AMD EPYC).", "r²SCAN+rVV10 relaxation in VASP, 4 runs (117 to 120 atoms): 943 to 2,222 s each on 16 vCPUs (AMD EPYC).", "r²SCAN response to a field in VASP, 2 runs (118 to 120 atoms): 520 to 814 s each on 16 vCPUs (AMD EPYC, Intel Xeon).", "r²SCAN response to a field in VASP (again, by damped steps, as the Born charges had missed their sum rule), 2 runs (118 to 120 atoms): 1,936 to 5,952 s each on 16 vCPUs (AMD EPYC, Intel Xeon).", "r²SCAN+rVV10 force constants in VASP, 2 runs (118 to 120 atoms): 591 to 721 s each on 16 vCPUs (Intel Xeon).", "r²SCAN+rVV10 elastic constants in VASP, with no result: 1,332 s on 16 vCPUs (AMD EPYC).", "HSE06 levels in VASP, 2 runs (118 to 120 atoms): 74 to 102 s each on 16 vCPUs (AMD EPYC).", "r²SCAN optical spectrum in VASP, 2 runs (118 to 120 atoms): 256 to 321 s each on 16 vCPUs (AMD EPYC, Intel Xeon).", "r²SCAN+rVV10 elastic constants in VASP, 2 runs (120 atoms): 714 to 1,503 s each on 16 vCPUs (AMD EPYC, Intel Xeon)."]}